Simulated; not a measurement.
{"formula": "CdZn3Se4", "space_group": "Amm2", "property": "Seebeck coefficient against doping and temperature", "of": {"carriers": "electrons"}, "method": {"name": "Boltzmann equation at a constant relaxation time, on HSE06's bands with spin–orbit coupling, as our own script fitted them to its levels and r²SCAN's", "program": "The DFT code and BoltzTraP2 26.3.1"}, "notes": ["BoltzTraP2 interpolated the bands from 173 k-points that symmetry leaves distinct, and misses further points near the edges by about 1 meV.", "Each mass is that of one parabolic band with as many electrons and the same conductivity or Seebeck coefficient.", "The values without an axis are for grains of all orientations side by side.", "While one sign of carrier conducts, the coefficient depends on how the relaxation time changes with energy, and not on its length. The second set of values has scattering in proportion to the density of states, which in doped crystals missed measurements by more, nearly always falling short, and sometimes had the wrong sign.", "The highest power factor is sought among the dopings of 10¹⁷ to 10²¹ per cm³ that give the coefficient the carriers' own sign, and leave the Fermi level within 0.5 eV of the gap.", "Doping only moves the Fermi level in the static crystal's bands, which is crude at 10²¹ per cm³. Phonon drag and polarons are left out, and whether the crystal can be so doped or so heated isn't calculated.", "The remaining notes are on the crystal's structure and ground state.", "The gap in r²SCAN+rVV10 is typically 20 to 30% too narrow, by our tests."], "caution": "Some of these results are doubtful; see the notes after them.", "structure": {"cell": {"a": 4.057, "b": 8.147, "c": 11.548}, "sites": [["Cd", "2a", 0, 0, 0], ["Zn", "2a", 0, 0, 0.4969], ["Zn", "4e", 0.5, 0.2486, 0.2477], ["Se", "2b", 0.5, 0, 0.3722], ["Se", "2b", 0.5, 0, 0.8606], ["Se", "4d", 0, 0.2381, 0.6284]], "relaxed_in": "r²SCAN+rVV10", "starting_structure": "a calculated one from the Materials Project"}, "values": {"net_doping_per_cm3": [1e+18, 1e+19, 1e+20, 1e+21], "seebeck_coefficient_microvolt_per_K": {"300 K": [-238, -84, -22, null], "600 K": [-327, -148, -44, null], "900 K": [-382, -195, -66, null]}, "seebeck_coefficient_with_scattering_by_density_of_states_microvolt_per_K": {"300 K": [-190, -52, -6, null], "600 K": [-273, -101, -14, null], "900 K": [-324, -141, -23, null]}, "seebeck_coefficient_by_axis_microvolt_per_K": {"a": {"300 K": [-238, -84, -22, null], "600 K": [-327, -148, -44, null], "900 K": [-382, -195, -66, null]}, "b": {"300 K": [-238, -84, -22, null], "600 K": [-327, -148, -44, null], "900 K": [-382, -195, -66, null]}, "c": {"300 K": [-238, -84, -22, null], "600 K": [-327, -148, -45, null], "900 K": [-382, -195, -66, null]}}, "conductivity_over_relaxation_time_1e18_per_ohm_m_s": {"300 K": [0.2, 1.9, 14, null], "600 K": [0.19, 1.8, 14, null], "900 K": [0.18, 1.7, 13, null]}, "conductivity_over_relaxation_time_by_axis_1e18_per_ohm_m_s": {"a": {"300 K": [0.21, 1.9, 14, null], "600 K": [0.19, 1.8, 14, null], "900 K": [0.18, 1.7, 13, null]}, "b": {"300 K": [0.2, 1.9, 14, null], "600 K": [0.19, 1.8, 14, null], "900 K": [0.18, 1.7, 13, null]}, "c": {"300 K": [0.2, 1.9, 14, null], "600 K": [0.19, 1.8, 13, null], "900 K": [0.18, 1.7, 13, null]}}, "fermi_level_above_the_conduction_band_bottom_eV": {"300 K": [0.0, 0.12, 0.47, null], "600 K": [-0.06, 0.1, 0.47, null], "900 K": [-0.15, 0.06, 0.45, null]}, "conductivity_mass_in_electron_masses": {"300 K": [0.14, 0.15, 0.2, null], "600 K": [0.15, 0.16, 0.21, null], "900 K": [0.16, 0.16, 0.21, null]}, "seebeck_mass_in_electron_masses": {"300 K": [0.13, 0.14, 0.16, null], "600 K": [0.14, 0.14, 0.16, null], "900 K": [0.14, 0.14, 0.16, null]}, "highest_power_factor_over_relaxation_time_1e10_W_per_m_K2_s": {"300 K": 1.5, "600 K": 4.0, "900 K": 7.1}, "doping_at_that_power_factor_per_cm3": {"300 K": 4e+18, "600 K": 1e+19, "900 K": 2e+19}, "seebeck_coefficient_at_that_power_factor_microvolt_per_K": {"300 K": -131, "600 K": -136, "900 K": -135}, "gap_of_these_bands_eV": 1.94}, "ground_state": {"method": "r²SCAN+rVV10", "program": "dft", "energy_above_hull_meV_per_atom": 19, "magnetic_order": "none"}, "notes_on_the_results": {"notes": ["The bands are r²SCAN's, corrected by a fit to HSE06's own levels at 42 k-points. Near the edges the fit misses a point that is left out of it by about 2 meV, on average.", "The bands have a gap of 1.94 eV, against a gap of 1.41 eV in r²SCAN with spin–orbit coupling.", "Within 0.3 eV of their bottom, the conduction bands have minima at Γ (one valley).", "A null Seebeck coefficient at one doping is where the Fermi level would lie over 0.5 eV beyond the gap, which wasn't calculated.", "The remaining notes are on the crystal's structure and ground state.", "Another structure of this formula, one from the Materials Project in space group P-43m, lies 6 meV per atom below the crystal."], "on_the_method": {"known_error": "In our only tests with gaps over 1 eV in r²SCAN, on three oxides and TiCoSb, whose gaps reach 2.2 eV, it fell short of all 14 measured coefficients, typically by a third."}}, "run_times": {"this_property": ["r²SCAN single point, 2 runs (8 atoms): 9 s (54 k-points) and 20 s (224 k-points) on 4 vCPUs (AMD EPYC).", "r²SCAN single point with band energies, 2 runs (8 atoms, 54 k-points): 8 s (bands at 4 k-points) and 14 s (bands at 76 k-points) on 4 vCPUs (AMD EPYC).", "r²SCAN+SOC single point with band energies, 4 runs (8 atoms, 54 k-points): from 10 s (bands at 21 k-points) to 39 s (bands at 89 k-points) on 16 vCPUs (AMD EPYC), summing to 1.7 min.", "r²SCAN+SOC single point with band energies, 2 runs (8 atoms, 54 k-points): 17 s (bands at 4 k-points) and 21 s (bands at 8 k-points) on 4 vCPUs (AMD EPYC).", "Gaussian-process model of a hybrid's correction to the bands, 3 runs: 1 to 2 s each on 4 vCPUs (Intel Xeon), summing to 4 s.", "HSE06+SOC single point with band energies, 2 runs (8 atoms, 16 k-points, light settings): 2.6 min (bands at 15 k-points) and 3.6 min (bands at 19 k-points) on 16 vCPUs (AMD EPYC).", "BoltzTraP2, band interpolation and Boltzmann transport (8 atoms, 12 bands, 173 irreducible k-points): 11 s on 4 vCPUs (Intel Xeon).", "BoltzTraP2, band interpolation and search for valleys (8 atoms, 12 bands, 173 irreducible k-points): 9 s on 4 vCPUs (Intel Xeon).", "Together these used 2.2 vCPU-hours."]}}